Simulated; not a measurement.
{"formula": "Hf8Sb2As", "space_group": "C2/m", "property": "plasma frequency and Fermi velocity", "method": {"name": "r²SCAN", "program": "The DFT code and BoltzTraP2 26.3.1", "known_error": "In our tests on 28 metals, its plasma frequencies missed the measured ones by 13% in the median and were mostly too high, most of all in the magnets Fe and FeSn, at 1.7 and 2.6 times the measured."}, "notes": ["BoltzTraP2 interpolated the bands from 1825 irreducible k-points. The sums over the Fermi surface are at 300 K, without spin–orbit coupling. The plasma frequency is Drude's, unscreened. All electrons are taken to have one mean free path λ, which isn't calculated. Correlations that make electrons heavier are left out."], "structure": {"cell": {"a": 16.542, "b": 3.751, "c": 7.784, "beta": 92.79}, "sites": [["Hf", "4i", 0.0882, 0, 0.5177], ["Hf", "4i", 0.164, 0, 0.0425], ["Hf", "4i", 0.2952, 0, 0.6435], ["Hf", "4i", 0.4794, 0, 0.7604], ["Sb", "4i", 0.3269, 0, 0.2452], ["As", "2a", 0, 0, 0]], "relaxed_in": "r²SCAN", "starting_structure": "a calculated one from the Alexandria database"}, "values": {"plasma_frequency_eV": 2.94, "rms_fermi_velocity_1e5_m_per_s": 3.42, "resistivity_times_mean_free_path_1e-16_ohm_m2": 20.5, "lowest_plasma_frequency_eV": 2.04, "highest_plasma_frequency_eV": 4.06, "resistivity_times_mean_free_path_along_best_axis_1e-16_ohm_m2": 11.6, "resistivity_times_mean_free_path_along_worst_axis_1e-16_ohm_m2": 35.1}, "ground_state": {"method": "r²SCAN", "program": "dft", "energy_above_hull_meV_per_atom": 79, "magnetic_order": "none"}, "notes_on_the_results": {"notes": ["The plasma frequency is 4.06 eV along b, 2.31 at 7° from the normal to the bc plane and 2.04 at 7° from c, with a root mean square of 2.94. On their own k-mesh, these sums have 0.62 states per eV and atom at the Fermi level.", "The resistivity times λ is 11.6 × 10⁻¹⁶ Ω m² along b, 31.8 normal to the bc plane and 35.1 along c, with a harmonic mean of 20.5."]}, "run_times": {"this_property": ["r²SCAN single point with band energies, 7 runs (11 atoms, 192 k-points): from 25 s (bands at 85 k-points) to 2.7 min (bands at 1,825 k-points) on 16 vCPUs (Intel Xeon), summing to 8.1 min.", "BoltzTraP2, band interpolation and Boltzmann transport, 4 runs (11 atoms, 7 bands): from 3 s (262 irreducible k-points) to 18 s (1,825 irreducible k-points) on 4 vCPUs (AMD EPYC), summing to 30 s.", "Together these used 2.2 vCPU-hours."]}}